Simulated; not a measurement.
{"formula": "NH4AlBP2O8(OH)", "space_group": "P2_1/c", "property": "relaxed structure and formation energy", "method": {"name": "r²SCAN", "program": "dft", "known_error": "On oxides and halides in our tests, it missed measured formation enthalpies by 0.07 eV per atom and volumes by 1% on average. Its competing phases and elements may have used any of our builds. Put on one zero, their energies agreed within 0.13 meV per atom in nine of ten, but about one magnetic run in fifty ended in another state."}, "notes": ["The hull is built from a list of measured and predicted phases of these elements, in the same method. Most of those were relaxed by a learned potential and then loosely by DFT, which in a few left the potential's cell as it was.", "The formation energy leaves out zero-point energy, which matters with so much hydrogen, and in our tests those of compounds rich in N–H bonds lay 0.06 to 0.19 eV per atom below their measured enthalpies.", "A label such as H1 counts that element's sites, in the structure's order.", "Our list of phases has no other structure of this formula, so none was compared.", "The gap in r²SCAN is typically 20 to 30% too narrow, by our tests."], "structure": {"cell": {"a": 9.318, "b": 8.312, "c": 9.464, "beta": 104.37}, "sites": [["N", "4e", 0.177, 0.0976, 0.0666], ["H", "4e", 0.1034, 0.1847, 0.0179], ["H", "4e", 0.1437, 0.0514, 0.1553], ["H", "4e", 0.1829, 0.0064, -0.0048], ["H", "4e", 0.2792, 0.148, 0.1061], ["H", "4e", 0.3863, 0.0711, 0.4967], ["Al", "4e", 0.2052, 0.6536, 0.9336], ["B", "4e", 0.3329, 0.0572, 0.6963], ["P", "4e", 0.0729, 0.5621, 0.204], ["P", "4e", 0.4139, 0.7391, 0.7261], ["O", "4e", 0.0779, 0.5138, 0.8053], ["O", "4e", 0.0805, 0.6553, 0.067], ["O", "4e", 0.1106, 0.6651, 0.3419], ["O", "4e", 0.1887, 0.079, 0.7273], ["O", "4e", 0.3048, 0.0378, 0.5356], ["O", "4e", 0.344, 0.6313, 0.8195], ["O", "4e", 0.3446, 0.7192, 0.565], ["O", "4e", 0.4121, 0.5818, 0.2732], ["O", "4e", 0.4163, 0.2041, 0.7411]], "relaxed_in": "r²SCAN", "before_relaxation": {"source": "a measured one from the Crystallography Open Database", "space_group": "P2_1/c", "cell": {"a": 9.234, "b": 8.37, "c": 9.413, "beta": 103.67}, "sites": [["N", "4e", 0.1835, 0.102, 0.0607], ["H", "4e", 0.101, 0.172, 0.023], ["H", "4e", 0.148, 0.058, 0.132], ["H", "4e", 0.192, 0.036, 0.007], ["H", "4e", 0.26, 0.146, 0.075], ["H", "4e", 0.375, 0.073, 0.504], ["Al", "4e", 0.2051, 0.6521, 0.9306], ["B", "4e", 0.335, 0.0531, 0.6974], ["P", "4e", 0.0707, 0.5665, 0.2032], ["P", "4e", 0.4151, 0.7375, 0.7209], ["O", "4e", 0.0807, 0.5083, 0.8073], ["O", "4e", 0.0814, 0.6568, 0.0661], ["O", "4e", 0.1057, 0.6704, 0.3397], ["O", "4e", 0.1884, 0.0725, 0.7288], ["O", "4e", 0.3106, 0.0367, 0.5361], ["O", "4e", 0.341, 0.6304, 0.8117], ["O", "4e", 0.3469, 0.721, 0.5596], ["O", "4e", 0.4146, 0.586, 0.2712], ["O", "4e", 0.4157, 0.1992, 0.7475]]}}, "values": {"formation_energy_eV_per_atom": -1.98, "energy_above_hull_meV_per_atom": 0, "cohesive_energy_eV_per_atom": 5.06, "band_gap_eV": 6.1, "gap_is_direct": true, "least_direct_gap_eV": 6.1, "density_g_per_cm3": 2.46, "volume_Å3_per_atom": 9.34, "magnetic_order": "none", "dimensions_of_bonding": 3, "is_polar": false, "nearest_neighbours_Å": {"H–O": 0.96, "N–H": 1.02, "B–O": 1.45, "P–O": 1.51, "Al–O": 1.85}, "neighbours": {"N": "4 H (1 at 1.02, 2 at 1.03 and 1 at 1.04 Å)", "H1 and H3": "1 N at 1.03 Å, facing 1 O at 2.03 to 2.16 Å (N–H···O 158 to 169°)", "H2 and H4": "1 N at 1.02 to 1.04 Å, facing 1 O at 1.77 to 1.99 Å (N–H···O 151 to 175°)", "H5": "1 O at 0.96 Å, facing 1 O at 2.72 Å (O–H···O 120°, beyond van der Waals contact)", "Al": "6 O at 1.85 to 1.97 Å [AlO₆ octahedron, angles 84 to 97°]", "B": "4 O (1 at 1.45, 2 at 1.46 and 1 at 1.49 Å)", "P1 and P2": "4 O at 1.51 to 1.57 Å", "O1, O2, O3, O6 and O7": "1 P at 1.51 to 1.53 Å and 1 Al at 1.85 to 1.92 Å (P–O–Al 131 to 147°)", "O4, O8 and O9": "1 B at 1.45 to 1.46 Å and 1 P at 1.56 to 1.57 Å (B–O–P 121 to 131°)", "O5": "1 H at 0.96 Å, 1 B at 1.49 Å and 1 Al at 1.97 Å (B–O–Al 122°)"}, "lowest_mixture_of_other_formulas": [{"formula": "(NH4)3Al2(PO4)3", "space_group": "C2/c", "share_of_atoms": 0.404, "formation_energy_eV_per_atom": -1.673, "structure_is_from": "the Materials Project"}, {"formula": "NH4Al2(PO4)2(OH)·2H2O", "space_group": "P2_1/c", "share_of_atoms": 0.263, "formation_energy_eV_per_atom": -1.844, "structure_is_from": "the Materials Project"}, {"formula": "BPO4", "space_group": "I-4", "share_of_atoms": 0.24, "formation_energy_eV_per_atom": -2.48, "structure_is_from": "the Materials Project"}, {"formula": "NH4B3O5", "space_group": "C2/c", "share_of_atoms": 0.055, "formation_energy_eV_per_atom": -1.757, "structure_is_from": "the Materials Project"}, {"formula": "AlPO4", "space_group": "P3_221", "share_of_atoms": 0.038, "formation_energy_eV_per_atom": -2.86, "structure_is_from": "the Materials Project"}], "energy_above_that_mixture_meV_per_atom": -18}, "measured": ["Measured at 295 K: a = 9.234 Å, b = 8.370 Å, c = 9.413 Å and β = 103.67° (Mi et al., Zeitschrift für Kristallographie - New Crystal Structures, 2002; COD 8100728). The relaxed volume is 0.5% larger. In the measured cell, the relaxed fractional coordinates put every atom but H within 0.10 Å of its measured place, and every H within 0.31 Å. A measured place of H is often rough, above all where it was found with X-rays, which hardly see H and put it too near the atom that it is bonded to.", "Measured: volume 9.30 Å³/atom (295 K, diffraction)."], "notes_on_the_results": {"notes": ["DFT reaches this structure both by itself and after a learned potential has taken the relaxation's first steps. No distortion of lower symmetry was looked for, except any that an order of spins or orbitals brings, so the crystal may be unstable against one.", "Through its 6 O, Al shares corners with 1 B and 5 P. Through its 4 O, B shares corners with 1 Al and 3 P. Through its 4 O, P1 shares corners with 3 Al and 1 B. Through its 4 O, P2 shares corners with 2 Al and 2 B. That count leaves out N.", "The formation energy is relative to N₂ molecules, H₂ molecules, fcc Al, α-rhombohedral B, black P (measured enthalpies usually start from red P or else from white P, which lies higher) and O₂ molecules.", "The relaxed crystal is itself among the listed phases, one from the Materials Project, and the Materials Project or the COD lists a sample in its space group.", "No moments survive from a start with parallel spins.", "The band gap is direct, at Γ."]}, "run_times": {"relaxation_and_ground_state": ["The learned potential PET-MAD, first guess at the structure, which DFT may not use (76 atoms): 34 s on 4 vCPUs (AMD EPYC).", "r²SCAN single point, 2 runs (76 atoms, 18 k-points, spin-polarised): 18 to 20 s each on 16 vCPUs (AMD EPYC).", "r²SCAN relaxation, 4 runs (76 atoms): from 16 s (12 k-points, 4 steps) to 28 s (60 k-points, 2 steps) on 16 vCPUs (AMD EPYC), summing to 90 s.", "r²SCAN single point with band energies, 2 runs (76 atoms, 18 k-points): 14 s (bands at 11 k-points) and 34 s (bands at 46 k-points) on 16 vCPUs (AMD EPYC).", "Together these used 49 vCPU-minutes."]}}